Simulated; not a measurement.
{"formula": "AgZnGaTe3", "space_group": "Cm", "property": "point defect", "of": {"defect": "Li on Zn's site"}, "method": {"name": "HSE06 supercell at one k-point, with the atoms held where r²SCAN+rVV10 left them after a search in PBEsol, and corrected for its size", "program": "VASP 6.6.1, with our DFT code for the band gap and the permittivities, and pydefect 0.10.1 for the correction", "known_error": "Only two deep acceptors' levels were checked, which were 0.06 and 0.13 eV deeper than measured."}, "notes": ["Charges from +1 to −1 were calculated, in a supercell of 48 atoms whose images lie 10.7 Å apart. There, at one mean-value k-point, away from Γ, VASP relaxed eight defect structures with PBEsol, and then, with r²SCAN+rVV10, the best at each charge that the defect held. A relaxation stops, often at its first step in the second functional, once it is predicted to gain under 4 meV more in the first or 8 meV in the second, and that gain is counted. One that runs out of steps may have up to 50 meV left. The size correction (after Kumagai and Oba) uses a static permittivity of 10.5 to 11.2 by axis, from our DFT code's perturbation theory with r²SCAN. That functional gives this crystal a direct gap of only 0.53 eV, so the permittivity is a rough one, from a coarse k-mesh that avoids the points of high symmetry.", "Only the nearest neighbours are listed, so longer bonds may be left out.", "A shallow level's depth isn't the hybrid's own, since the model takes its mass and permittivity from the study in r²SCAN.", "The remaining notes are on the crystal's structure and ground state.", "r²SCAN+rVV10 puts Cu's and Ag's filled d levels too high, so such a compound's gap is typically 0.6 to 1.1 eV too narrow, and can close.", "With spin–orbit coupling a gap in r²SCAN+rVV10 is usually too narrow, so it needn't be nearer the real one than the gap without."], "values": {"host_band_gap_eV": 0.98, "stable_charges": [0, -1], "transition_levels": [{"charges": "0/-1", "above_valence_band_eV": 0.03, "below_conduction_band_eV": 0.94, "kind": "shallow acceptor"}]}, "structure": {"cell": {"a": 14.475, "b": 4.325, "c": 6.264, "beta": 115.54}, "sites": [["Ag", "2a", 0, 0, 0], ["Zn", "2a", 0.3327, 0, 0.3272], ["Ga", "2a", 0.6645, 0, 0.6748], ["Te", "2a", 0.1719, 0, 0.4286], ["Te", "2a", 0.4971, 0, 0.7254], ["Te", "2a", 0.8269, 0, 0.0819]], "relaxed_in": "r²SCAN+rVV10", "starting_structure": "a calculated one, made by putting other elements into a structure from the Materials Project or the Crystallography Open Database and relaxing it with the learned potential PET-OMat"}, "ground_state": {"method": "r²SCAN+rVV10", "program": "our DFT code", "energy_above_hull_meV_per_atom": 17, "magnetic_order": "none"}, "notes_on_the_results": {"notes": ["VASP then ran HSE06 on two of the defect's structures and on the perfect cell, with the atoms held. Those are the states that were stable in r²SCAN or might become so, and the hybrid hasn't tested any other charge. The valence-band top is the perfect cell's highest level, moved by r²SCAN's step from its k-point to the true top, and the gap of 1.0 eV is HSE06's by our DFT code. These values leave out spin–orbit coupling, which narrows the ground state's gap by 0.11 eV.", "As the Fermi level rises through the gap, the defect's charge goes from 0 to −1. (0/−1) is shallow: no deeper state of its hole was found, and a hydrogen-like model with a calculated band mass of 0.29 free-electron masses binds it by roughly 0.033 eV. No positive state was found to be stable in the gap.", "Counting from the valence-band top, the study from r²SCAN+rVV10's energies, in the same gap, has (0/−1) shallow, about 0.033 eV from the valence-band top by a hydrogen-like model.", "At a charge of −1, it has 4 Te at 2.64 to 2.67 Å, where Zn had 4 Te at 2.60 to 2.66 Å."]}, "run_times": {"this_property": ["Our DFT code, r²SCAN single point, 2 runs (6 atoms): 7 s (48 k-points) and 25 s (192 k-points) on 4 vCPUs (Intel Xeon).", "Our DFT code, r²SCAN single point with band energies, 3 runs (6 atoms, 135 k-points): from 12 s (bands at 4 k-points) to 43 s (bands at 204 k-points) on 4 vCPUs (Intel Xeon 6975P-C), summing to 71 s.", "Our DFT code, HSE06 single point with band energies (6 atoms, 100 k-points, bands at 3 k-points): 87 s on 16 vCPUs (AMD EPYC).", "Our DFT code, HSE06 single point (6 atoms, 100 k-points): 37 s on 16 vCPUs (AMD EPYC 9R45).", "Our DFT code, r²SCAN DFPT permittivity and Born charges with their ground state (6 atoms, 48 k-points): 2.8 min on 4 vCPUs (AMD EPYC 9R45).", "Our DFT code, r²SCAN DFPT Γ-point phonons with their ground state (6 atoms, 48 k-points): 9.1 min on 4 vCPUs (AMD EPYC 9R45).", "pydefect, finite-size charge corrections, 12 runs: 2 to 3 s each on 4 vCPUs (AMD EPYC), summing to 26 s.", "Its runs, timed or not, include those on the perfect crystal, and the semilocal search for the defect's structures."]}}